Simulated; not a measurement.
{"formula": "Cd(OH)Cl", "space_group": "P6_3mc", "property": "surface energy and band edges", "of": {"face": "(2 0 -2 1)", "terminations": ["Cl, with O at 0.12 Å, H (out of HCl) at 0.28 Å, Cd (out of CdH) at 1.05 Å and Cd at 1.31 Å beneath it as cut", "H (out of CdH), with O at 0.15 Å, Cl (out of HCl) at 0.80 Å and Cd at 1.32 Å beneath it as cut"]}, "method": {"name": "r²SCAN+rVV10 on a slab", "program": "dft"}, "notes": ["The cut isn't flat, but goes round some atoms.", "The slab's two sides differ, so its energy and stress are their means, and any pair of numbers is in the order of the terminations.", "The slab is bare and stoichiometric. A learned potential (PET-OMat) chose its cut.", "The remaining notes are on the crystal's structure and ground state.", "The gap in r²SCAN+rVV10 is typically 20 to 30% too narrow, by our tests."], "caution": "Some of these results are doubtful; see the notes after them.", "values": {"mean_surface_energy_J_per_m2": null, "ionisation_energy_eV": null, "electron_affinity_eV": null}, "structure": {"cell": {"a": 3.674, "c": 10.079}, "sites": [["Cd", "2b", "1/3", "2/3", 0], ["O", "2a", 0, 0, 0.0773], ["H", "2a", 0, 0, 0.1735], ["Cl", "2b", "1/3", "2/3", 0.3311]], "relaxed_in": "r²SCAN+rVV10", "starting_structure": "a measured one from the Crystallography Open Database", "slab": {"atoms": 88, "thickness_A": 17.3, "surface_cell": {"a": 3.67, "b": 20.49, "gamma": 84.9}}}, "ground_state": {"method": "r²SCAN+rVV10", "program": "dft", "energy_above_hull_meV_per_atom": 0, "magnetic_order": "none"}, "notes_on_the_results": {"notes": ["As cut, the slab has an electric field inside, from a polar cut or from charge that passes between its sides, and it wasn't relaxed. Another termination of this face needn't have one. Such a field tilts a slab's levels, and makes its energy depend on its thickness. So its figures are unreliable, and none is given as a value.", "The cut breaks 5.3 Cd–Cl (2.72 Å) and 5.3 Cd–O (2.26 Å) bonds per nm², besides 6.7 H–Cl (2.65 Å) contacts, for the two new faces together."], "on_the_method": {"known_error": "None applies, since it gives no value."}}, "run_times": {"this_property": ["The learned potential PET-OMat, first guess at the structure, which DFT may not use (8 atoms): 17 s on 4 vCPUs (AMD EPYC).", "The learned potential PET-OMat, screening and relaxations of candidate slabs, 5 runs (at most 128 atoms): from 45 s (1 face) to 10 min (13 faces) on 16 vCPUs (AMD EPYC), summing to 19 min.", "r²SCAN+rVV10 relaxation in a fixed cell, 2 runs (10 k-points, cell with vacuum): 23 s (32 atoms, 6 steps) and 33 s (48 atoms, 5 steps) on 16 vCPUs (AMD EPYC).", "r²SCAN+rVV10 single point, 11 runs: from 7 s (8 atoms, 108 k-points) to 2.2 min (8 atoms, 1,875 k-points) on 4 vCPUs (AMD EPYC), summing to 7.0 min.", "r²SCAN+rVV10 single point, 9 runs: from 18 s (24 atoms, 225 k-points, cell with vacuum) to 4.4 min (88 atoms, 45 k-points, cell with vacuum) on 16 vCPUs (AMD EPYC), summing to 11 min.", "r²SCAN+rVV10 single point with band energies (48 atoms, 12 k-points, bands at 21 k-points, cell with vacuum): 44 s on 16 vCPUs (AMD EPYC).", "r²SCAN+rVV10 single point with band energies, 2 runs (8 atoms, bands at 1 k-point): 6 s (72 k-points) and 7 s (50 k-points) on 4 vCPUs (AMD EPYC).", "HSE06 single point with band energies (8 atoms, 50 k-points, bands at 2 k-points): 13 s on 16 vCPUs (AMD EPYC).", "HSE06 single point (32 atoms, 8 k-points, cell with vacuum): 75 s on 16 vCPUs (AMD EPYC).", "Together these used 9.4 vCPU-hours.", "These runs were for 5 cuts of its faces together."]}}